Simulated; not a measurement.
{"formula": "Ca2As2O7", "space_group": "C2/m", "property": "pair of antisites", "of": {"defect": "As and Ca on each other's sites", "charge": 0}, "method": {"name": "r²SCAN supercell, relaxed in a fixed cell", "program": "dft", "known_error": "It wasn't checked against measurement; in our tests larger cells changed it by up to 0.52 eV, and may change it by more where the two atoms aren't neighbours or leave their sites."}, "notes": ["Only the neutral defect was calculated, though in a crystal with a gap a charged one may cost less.", "The remaining notes are on the crystal's structure and ground state.", "A real form can lie above another if it is made at high pressure or temperature. DFT can also misrank two forms, as r²SCAN puts rutile above anatase, and hcp Co above bcc.", "The gap in r²SCAN is typically 20 to 30% too narrow, by our tests."], "caution": "The crystal's structure or ground state is in some doubt; see the notes after the results.", "structure": {"cell": {"a": 7.064, "b": 9.321, "c": 4.909, "beta": 101.5}, "sites": [["Ca", "4g", 0, 0.3067, 0], ["As", "4i", 0.226, 0, 0.4092], ["O", "2c", 0, 0, 0.5], ["O", "4i", 0.381, 0, 0.7135], ["O", "8j", 0.2341, 0.1494, 0.2237]], "relaxed_in": "r²SCAN", "starting_structure": "a calculated one from the Materials Project"}, "values": {"energy_to_exchange_two_nearby_atoms_eV": null}, "ground_state": {"method": "r²SCAN", "program": "dft", "energy_above_hull_meV_per_atom": 9, "magnetic_order": "none"}, "notes_on_the_results": {"notes": ["Its energy isn't settled. Of the 32 atoms over 5.0 Å away, it moves 3 by more than the 0.5 Å that is allowed. The largest such move is O's 0.83 Å, so the supercell may be too small for it, or the crystal unstable. The crystal itself has a lower form, into which the defect lets it relax. With both atoms back on their own sites, the supercell of 88 atoms relaxes to 3 meV per atom under the crystal, or 0.24 eV in all. There O has moved furthest, by 0.48 Å, and to within 0.1 Å the space group is C2/c. In a supercell of 88 atoms that repeats every 10.9 Å, the calculation gave 6.65 eV for the exchange of As–Ca (3.67 Å). The swap is set against the supercell relaxed without it, which lies 0.24 eV under the undistorted crystal. A lone swap's energy in this crystal may be very different, so nothing here counts as a value. A learned potential (PET-OMat) finds the crystal itself ready to distort, as DFT does, so DFT started from the undistorted crystal. Other minima weren't looked for, and one may be lower.", "The remaining notes are on the crystal's structure and ground state.", "The crystal lies 9 meV per atom above another structure of this formula, one built by analogy with a form of Ca₂V₂O₇, in space group P-1."]}, "run_times": {"this_property": ["The learned potential PET-OMat, relaxations of a supercell with an antisite pair (88 atoms, 3 defect positions): 2.1 min on 16 vCPUs (AMD EPYC).", "r²SCAN relaxation in a fixed cell, 5 runs (88 atoms, 4 k-points): from 40 s (10 steps) to 1.9 min (spin-polarised, 12 steps) on 16 vCPUs (AMD EPYC), summing to 6.7 min.", "r²SCAN single point, 8 runs (88 atoms): from 27 s (4 k-points, spin-polarised) to 50 s (18 k-points) on 16 vCPUs (AMD EPYC), summing to 4.9 min.", "r²SCAN single point, 2 runs (11 atoms): 7 s (32 k-points) and 13 s (144 k-points) on 4 vCPUs (AMD EPYC).", "Together these used 3.7 vCPU-hours.", "Its runs, timed or not, include those on the perfect crystal."]}}